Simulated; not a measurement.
{"formula": "Mg16AuZn12", "space_group": "Cm", "property": "relaxed structure and formation energy", "method": {"name": "r²SCAN", "program": "dft", "known_error": "On alloys and other crystals with few anions or none in our tests, it missed measured formation enthalpies by 0.05 eV per atom and volumes by 1.5% on average. Its competing phases and elements may have used any of our builds. Put on one zero, their energies agreed within 0.13 meV per atom in nine of ten, but about one magnetic run in fifty ended in another state."}, "notes": ["A learned potential took the relaxation's first steps, and DFT finished it. No distortion of lower symmetry was looked for, except any that an order of spins or orbitals brings, so the crystal may be unstable against one.", "The values with spin–orbit coupling rest on a further run, with no atom moved. All the others leave it out.", "The hull is built from a list of measured and predicted phases of these elements, in the same method. Most of those were relaxed by a learned potential and then loosely by DFT, which in a few left the potential's cell as it was.", "In our tests the cohesive energies of 22 transition metals missed by 0.4 eV per atom on average, and a compound carries its elements' errors in proportion.", "The states at the Fermi level are averaged over about 0.1 eV.", "A label such as Mg1 counts that element's sites, in the structure's order.", "The formation energy is relative to hcp Mg, fcc Au and hcp Zn.", "Our list of phases has no other structure of this formula, so none was compared."], "values": {"formation_energy_eV_per_atom": -0.116, "energy_above_hull_meV_per_atom": 46, "cohesive_energy_eV_per_atom": 1.79, "band_gap_eV": 0.0, "states_at_fermi_level_per_eV_per_atom": 0.31, "unenhanced_sommerfeld_coefficient_mJ_per_K2_per_mol_of_atoms": 0.73, "density_g_per_cm3": 4.37, "volume_Å3_per_atom": 17.96, "magnetic_order": "none", "formation_energy_with_spin_orbit_eV_per_atom": -0.118, "band_gap_with_spin_orbit_eV": 0.0, "states_at_fermi_level_with_spin_orbit_per_eV_per_atom": 0.31, "dimensions_of_bonding": 3, "is_polar": true, "nearest_neighbours_Å": {"Zn–Zn": 2.56, "Mg–Au": 2.75, "Mg–Zn": 2.75, "Mg–Mg": 2.94}, "neighbours": {"Mg1": "12 Zn at 2.93 to 3.13 Å and 4 Mg (1 at 3.01 and 3 at 3.11 Å)", "Mg2": "8 Zn at 2.89 to 3.41 Å, 1 Au at 2.90 Å and 5 Mg (2 at 3.05, 2 at 3.07 and 1 at 3.11 Å)", "Mg3": "6 Zn (4 at 2.89 and 2 at 2.96 Å), 1 Au at 2.91 Å and 6 Mg (4 at 2.96 to 3.01 and 2 at 3.47 Å)", "Mg4": "5 Zn (2 at 2.85, 1 at 2.95 and 2 at 3.08 Å) and 7 Mg at 2.95 to 3.02 Å", "Mg5 and Mg9": "5 Zn at 2.77 to 3.20 Å and 8 Mg at 2.94 to 3.53 Å", "Mg6": "5 Zn at 2.76 to 3.03 Å, 1 Au at 2.99 Å and 8 Mg at 2.99 to 3.49 Å", "Mg7 and Mg10": "5 Zn at 2.75 to 3.29 Å, 1 Au at 2.75 to 2.93 Å and 7 Mg at 2.96 to 3.35 Å", "Mg8": "7 Mg at 2.94 to 3.53 Å and 9 Zn at 2.95 to 3.31 Å", "Au": "8 Mg at 2.75 to 2.99 Å and 3 Zn (1 at 2.76 and 2 at 2.79 Å)", "Zn1": "3 Zn (1 at 2.56 and 2 at 2.67 Å), 1 Au at 2.76 Å and 7 Mg at 2.84 to 2.95 Å", "Zn2 and Zn7": "3 Zn at 2.56 to 2.63 Å and 8 Mg at 2.76 to 3.17 Å", "Zn3 and Zn5": "3 Zn at 2.56 to 2.66 Å and 9 Mg at 2.75 to 3.31 Å [distorted icosahedron]", "Zn4": "3 Zn (1 at 2.57, 1 at 2.62 and 1 at 2.63 Å), 1 Au at 2.79 Å and 8 Mg at 2.80 to 3.41 Å", "Zn6": "3 Zn (1 at 2.56, 1 at 2.67 and 1 at 2.69 Å) and 8 Mg at 2.84 to 3.21 Å"}, "lowest_mixture_of_other_formulas": [{"formula": "MgZn2", "space_group": "P6_3/mmc", "share_of_atoms": 0.621, "formation_energy_eV_per_atom": -0.165, "structure_is_from": "the Materials Project"}, {"formula": "Mg", "share_of_atoms": 0.241}, {"formula": "Mg3Au", "space_group": "P6_3cm", "share_of_atoms": 0.138, "formation_energy_eV_per_atom": -0.434, "structure_is_from": "the Materials Project"}], "energy_above_that_mixture_meV_per_atom": 46}, "structure": {"cell": {"a": 10.156, "b": 13.888, "c": 8.959, "beta": 124.48}, "sites": [["Mg", "2a", 0, 0, 0], ["Mg", "2a", 0.0553, 0, 0.6923], ["Mg", "2a", 0.3301, 0, 0.3456], ["Mg", "2a", 0.6072, 0, 0.3138], ["Mg", "4b", 0.0254, 0.2988, 0.3324], ["Mg", "4b", 0.0345, 0.3778, 0.9973], ["Mg", "4b", 0.2118, 0.189, 0.6912], ["Mg", "4b", 0.3231, 0.318, 0.0045], ["Mg", "4b", 0.3477, 0.3471, 0.4114], ["Mg", "4b", 0.4622, 0.1574, 0.6163], ["Au", "2a", 0.3288, 0, 0.6696], ["Zn", "2a", 0.6546, 0, 0.8313], ["Zn", "2a", 0.8117, 0, 0.1772], ["Zn", "4b", 0.0154, 0.1877, 0.8359], ["Zn", "4b", 0.0842, 0.0942, 0.3604], ["Zn", "4b", 0.1817, 0.19, 0.1955], ["Zn", "4b", 0.2498, 0.4032, 0.6514], ["Zn", "4b", 0.2841, 0.0938, 0.0317]], "relaxed_in": "r²SCAN", "before_relaxation": {"source": "a calculated one from the Alexandria database", "space_group": "Cm", "cell": {"a": 10.208, "b": 13.928, "c": 9.129, "beta": 123.97}, "sites": [["Mg", "2a", 0, 0, 0], ["Mg", "2a", 0.0534, 0, 0.6973], ["Mg", "2a", 0.326, 0, 0.3413], ["Mg", "2a", 0.6042, 0, 0.309], ["Mg", "4b", 0.0224, 0.2985, 0.3312], ["Mg", "4b", 0.0331, 0.3779, 0.995], ["Mg", "4b", 0.2104, 0.189, 0.6897], ["Mg", "4b", 0.3216, 0.3166, 0.0021], ["Mg", "4b", 0.3469, 0.348, 0.411], ["Mg", "4b", 0.4626, 0.1567, 0.6167], ["Au", "2a", 0.3275, 0, 0.673], ["Zn", "2a", 0.6587, 0, 0.8317], ["Zn", "2a", 0.8113, 0, 0.1752], ["Zn", "4b", 0.0138, 0.1893, 0.8357], ["Zn", "4b", 0.0832, 0.0947, 0.3583], ["Zn", "4b", 0.1784, 0.1921, 0.1918], ["Zn", "4b", 0.2494, 0.4026, 0.6485], ["Zn", "4b", 0.2827, 0.0943, 0.0299]]}}, "notes_on_the_results": {"notes": ["No lower state came from starting with parallel spins."]}, "run_times": {"relaxation_and_ground_state": ["The learned potential PET-MAD, first guess at the structure, which DFT may not use (29 atoms): 14 s on 4 vCPUs (Intel Xeon).", "r²SCAN single point, 5 runs (29 atoms): from 20 s (3×3×3 k-mesh, spin-polarised) to 76 s (4×4×4 k-mesh, spin-polarised, light settings) on 16 vCPUs (Intel Xeon), summing to 4.2 min.", "r²SCAN relaxation, 2 runs (29 atoms): 67 s (72 k-points, 5 steps) and 4.3 min (180 k-points, 6 steps) on 16 vCPUs (Intel Xeon).", "r²SCAN single point with band energies (29 atoms, 96 k-points, bands at 145 k-points): 1.9 min on 16 vCPUs (Intel Xeon).", "r²SCAN single point with density of states (29 atoms, 45 k-points, 360-point k-mesh for the density of states): 64 s on 16 vCPUs (Intel Xeon).", "r²SCAN+SOC single point with density of states (29 atoms, 45 k-points, 360-point k-mesh for the density of states): 2.4 min on 16 vCPUs (AMD EPYC).", "Together these used 4.0 vCPU-hours."]}}